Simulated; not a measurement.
{"material": "amorphous SiO₂/largely crystalline HfO₂ with an oxide layer of 75% Al and 25% Zr", "family": "dipole layers between amorphous silica and largely crystalline hafnia", "design": {"dopant": "Al", "codopant": "Zr", "share": 25}, "added_cations_1e14_per_cm2": {"Al": 5.44, "Zr": 1.81}, "method": "Learned potentials made this structure. NEP89 quenched the two films, and PET-MAD relaxed them, and then, with every mass set to 25 u, melted the middle of the stack at 5000 K, held it at 3200 K for 4.5 ps, cooled it to 1400 K in 9 ps and then to 100 K, and relaxed it. r²SCAN at 500 eV (PAW, Γ point, dipole correction) then relaxed it for up to 12 steps, towards 0.12 eV/Å. Atoms tagged 0 stayed where the potentials put them, and those tagged 2 moved as one body. The undoped stacks' and crystalline oxides' values were calculated beforehand in the DFT code, with the same PAW files. A threshold shift is the vacuum step of a blank, which is the same stack with a layer of HfO₂, less this stack's.", "check_against_measurements": "This method missed its check: for six elements, differences between mean shifts were 0.32 V off, where 0.25 was allowed and predicting no change gives 0.44. That supports a large change's direction, and not its size. The other quantities are unchecked. Measured with Al alone, in other stacks: +40 mV for each 10¹⁴/cm² (Suarez-Segovia et al., IEEE Electron Device Letters), and +0.12 V for 0.56 nm of its oxide (Zheng et al., IEEE Transactions on Electron Devices, 2022). No measured shift was compared for Zr.", "limits": "There is no silicon channel, gate metal or fixed charge, and the layer was put at the interface by hand. The potentials have no explicit long-range electrostatics. PET-MAD's energies favour large dipoles more than r²SCAN's do, so it probably exaggerates differences between layers. The slab's free faces can set its gap. The melt's height is fixed by an assumed volume for each oxide, which the added thickness mostly repeats.", "note": "This is one small glass. Its step scatters from glass to glass by 0.6 to 1.2 V, depending on the layer, so only the mean of many is a prediction. A state's shares are as the DFT code divides it among the atoms, and another division would give other shares.", "zero_of_the_shifts": "The blank only adds HfO₂ to HfO₂, which should shift nothing, yet its vacuum step lies 0.26 ± 0.05 V from that of the stack with no layer, for an unknown cause. So the zero of these shifts is unsure by about that much, and those from the blank were mostly more negative than the measured ones.", "threshold_shift_of_all_cells_V": {"mean": 0.137, "standard_error": 0.077, "cells": 126, "mean_from_the_stack_with_no_layer": 0.397}, "r2SCAN": {"vacuum_step_hafnia_less_silica_eV": -1.863, "slab_gap_eV": 4.248, "highest_filled_state_shares": {"Si": 0.0, "O": 0.95, "Hf": 0.05, "Al": 0.0, "Zr": 0.0}, "lowest_empty_state_shares": {"Si": 0.01, "O": 0.32, "Hf": 0.05, "Al": 0.01, "Zr": 0.62}, "threshold_shift_V": -0.442, "largest_force_left_eV_per_angstrom": 0.075, "dopants": {"Al": {"effective_coordination_number": 3.98, "oxygen_bond_angstrom": 1.776, "share_of_its_oxygens_on_Si": 0.5, "share_of_its_oxygens_on_Hf": 0.5}, "Zr": {"effective_coordination_number": 4.59, "oxygen_bond_angstrom": 2.069, "share_of_its_oxygens_on_Si": 0.33, "share_of_its_oxygens_on_Hf": 0.67}}, "Si_O_Si_bridges": 41, "oxygens_on_one_Si": 14, "O_O_bonds": 0}, "structure_from_the_learned_potentials": {"cell_angstrom": [10.5, 10.5, 29.0], "elements": "Si O Si Si Si O O Si O O Si O O O O O Si O Si O O O O Si O Si Si O O O O Si O O O Si Si Si O O O Si Si Si Si O Si O O O O O O Si O O Si O O O O O O O O O Si O O Si O O Hf Hf O O O O Hf O Hf O O O O O O O Hf O O O O Hf Hf O O O Hf Hf O O Hf Hf O O O Hf O O O O O O O Hf Hf O Hf O O O O O O O O Hf O Hf O Hf Hf O O Hf O Hf O Hf O Hf Hf O O Al O O Al Al Zr Zr O O Al O O O O O Al Al O O O", "tags": "000101000001100001110101011000110100001110110110101011000011010011101011212221211122111211212222122122212211221122212211112211121211211221221111111111111111111111111", "positions_angstrom": [[4.517, 4.554, 6.359], [3.075, 4.313, 7.053], [4.161, 9.939, 6.376], [8.094, 6.789, 12.208], [8.043, 7.101, 6.442], [3.966, 0.748, 10.458], [4.951, 3.144, 5.703], [3.866, 0.668, 8.857], [1.1, 3.578, 8.719], [8.564, 9.489, 8.808], [5.426, 1.963, 6.72], [9.648, 10.269, 10.868], [1.703, 6.004, 11.465], [9.339, 2.092, 8.447], [1.422, 2.11, 6.612], [8.844, 5.83, 5.846], [1.598, 0.598, 7.193], [9.544, 10.107, 13.439], [3.16, 0.296, 11.798], [8.014, 8.142, 11.227], [9.036, 8.365, 6.504], [4.415, 4.527, 11.451], [6.899, 2.22, 7.285], [1.545, 8.009, 14.399], [2.257, 0.732, 8.671], [5.407, 5.766, 11.319], [9.153, 8.874, 10.246], [7.51, 6.721, 7.94], [4.508, 1.939, 8.074], [8.569, 0.456, 6.551], [0.777, 7.982, 12.949], [0.466, 6.979, 11.673], [5.689, 4.797, 7.466], [5.976, 0.755, 14.529], [2.621, 10.382, 6.157], [6.006, 6.187, 8.238], [9.541, 4.578, 6.561], [8.461, 1.982, 7.066], [4.647, 6.969, 12.072], [5.692, 6.133, 9.781], [10.469, 7.883, 10.35], [9.264, 9.726, 7.34], [4.446, 1.351, 14.398], [4.176, 4.413, 14.737], [1.624, 3.633, 7.166], [3.634, 9.283, 11.983], [10.423, 0.253, 12.168], [5.227, 0.574, 5.905], [6.928, 5.698, 11.947], [0.638, 4.596, 6.302], [9.116, 8.089, 17.975], [5.017, 7.252, 7.518], [9.569, 6.196, 12.032], [4.236, 8.201, 12.985], [9.304, 4.631, 8.195], [4.519, 5.859, 5.368], [5.155, 7.275, 5.891], [0.322, 10.137, 7.385], [10.482, 4.039, 13.384], [3.783, 1.259, 12.952], [6.736, 7.377, 5.507], [2.954, 4.62, 13.754], [4.384, 8.617, 5.47], [4.37, 9.854, 8.016], [1.766, 3.232, 11.61], [9.813, 3.638, 10.658], [0.212, 3.259, 11.983], [8.979, 3.137, 6.044], [5.545, 8.793, 13.71], [10.008, 3.449, 9.08], [1.54, 0.192, 11.962], [10.108, 1.802, 12.412], [3.745, 2.987, 22.112], [1.981, 6.701, 19.483], [8.988, 1.576, 21.626], [3.747, 1.615, 23.586], [1.997, 4.105, 21.809], [1.514, 0.33, 17.606], [0.246, 2.99, 22.107], [7.209, 2.737, 19.933], [5.578, 1.44, 19.375], [0.232, 5.48, 19.756], [5.493, 1.576, 21.626], [3.742, 6.874, 23.557], [3.444, 0.833, 15.527], [0.281, 7.978, 19.934], [6.359, 0.757, 17.451], [2.0, 9.361, 21.798], [5.594, 6.852, 19.435], [5.444, 3.1, 18.01], [7.245, 4.435, 23.63], [0.394, 4.137, 16.154], [3.742, 4.432, 23.632], [0.248, 8.245, 22.078], [5.493, 5.583, 23.195], [8.994, 4.102, 21.815], [7.182, 0.179, 19.702], [3.751, 9.671, 23.616], [8.998, 0.32, 23.203], [0.262, 9.341, 18.352], [5.493, 4.103, 21.82], [0.247, 4.435, 23.624], [7.248, 8.241, 22.082], [3.628, 4.011, 18.236], [0.244, 6.875, 23.55], [5.491, 6.83, 21.604], [3.74, 2.701, 19.923], [9.004, 6.684, 19.471], [5.502, 9.359, 21.801], [1.997, 6.834, 21.599], [1.213, 9.372, 15.239], [3.402, 4.577, 16.189], [7.242, 1.617, 23.587], [0.249, 9.672, 23.616], [0.247, 1.616, 23.577], [8.973, 1.354, 19.534], [3.749, 8.242, 22.079], [7.242, 6.875, 23.558], [7.297, 4.151, 18.343], [3.758, 7.967, 20.034], [8.906, 2.786, 18.034], [1.946, 2.914, 18.095], [8.989, 6.831, 21.6], [7.252, 9.672, 23.621], [6.052, 5.876, 17.6], [3.856, 5.57, 19.417], [0.329, 0.172, 19.86], [1.997, 5.583, 23.188], [7.304, 8.046, 19.802], [7.242, 2.988, 22.113], [0.198, 2.708, 19.921], [7.376, 9.378, 18.014], [8.995, 5.582, 23.19], [0.56, 1.491, 15.168], [7.211, 5.522, 19.822], [5.5, 0.32, 23.205], [2.001, 1.578, 21.624], [0.116, 4.061, 18.284], [8.997, 9.36, 21.798], [2.001, 0.321, 23.202], [3.788, 0.261, 19.167], [1.97, 1.397, 19.434], [7.296, 9.073, 14.432], [5.351, 8.566, 18.184], [8.165, 10.464, 15.67], [10.302, 3.155, 14.846], [7.896, 7.215, 13.819], [7.237, 4.039, 16.179], [1.8, 0.413, 15.859], [3.73, 9.087, 18.652], [6.975, 1.921, 15.886], [6.874, 6.013, 15.761], [9.116, 0.049, 18.014], [8.722, 2.29, 14.882], [9.525, 0.679, 14.813], [8.956, 5.344, 17.916], [4.91, 2.923, 14.778], [3.152, 7.883, 14.135], [2.168, 8.32, 18.166], [1.169, 6.745, 15.31], [1.714, 5.318, 16.037], [2.727, 4.64, 11.968], [1.795, 5.464, 17.839], [5.344, 5.542, 14.691], [7.032, 8.106, 16.134]]}, "structure_after_r2SCAN": {"cell_angstrom": [10.5, 10.5, 29.0], "elements": "Si O Si Si Si O O Si O O Si O O O O O Si O Si O O O O Si O Si Si O O O O Si O O O Si Si Si O O O Si Si Si Si O Si O O O O O O Si O O Si O O O O O O O O O Si O O Si O O Hf Hf O O O O Hf O Hf O O O O O O O Hf O O O O Hf Hf O O O Hf Hf O O Hf Hf O O O Hf O O O O O O O Hf Hf O Hf O O O O O O O O Hf O Hf O Hf Hf O O Hf O Hf O Hf O Hf Hf O O Al O O Al Al Zr Zr O O Al O O O O O Al Al O O O", "tags": "000101000001100001110101011000110100001110110110101011000011010011101011212221211122111211212222122122212211221122212211112211121211211221221111111111111111111111111", "positions_angstrom": [[4.517, 4.554, 6.359], [3.075, 4.313, 7.053], [4.161, 9.939, 6.376], [8.245, 6.972, 12.184], [8.043, 7.101, 6.442], [4.021, 0.838, 10.432], [4.951, 3.144, 5.703], [3.866, 0.668, 8.857], [1.1, 3.578, 8.719], [8.564, 9.489, 8.808], [5.426, 1.963, 6.72], [9.684, 10.453, 10.886], [1.869, 6.275, 11.47], [9.339, 2.092, 8.447], [1.422, 2.11, 6.612], [8.844, 5.83, 5.846], [1.598, 0.598, 7.193], [9.635, 10.328, 13.484], [3.228, 0.494, 11.798], [8.118, 8.313, 11.219], [9.036, 8.365, 6.504], [4.525, 4.806, 11.795], [6.899, 2.22, 7.285], [1.793, 8.27, 14.353], [2.257, 0.732, 8.671], [5.56, 5.957, 11.376], [9.244, 9.04, 10.245], [7.51, 6.721, 7.94], [4.508, 1.939, 8.074], [8.569, 0.456, 6.551], [0.973, 8.275, 12.92], [0.628, 7.247, 11.678], [5.689, 4.797, 7.466], [6.268, 1.126, 14.361], [2.621, 10.382, 6.157], [6.006, 6.187, 8.238], [9.541, 4.578, 6.561], [8.461, 1.982, 7.066], [4.972, 7.337, 11.952], [5.694, 6.066, 9.781], [10.604, 8.118, 10.354], [9.264, 9.726, 7.34], [4.716, 1.656, 14.23], [4.429, 4.751, 14.597], [1.624, 3.633, 7.166], [3.668, 9.493, 12.072], [10.494, 0.452, 12.168], [5.227, 0.574, 5.905], [7.12, 5.848, 11.898], [0.638, 4.596, 6.302], [9.512, 8.573, 17.801], [5.017, 7.252, 7.518], [9.747, 6.439, 12.046], [4.461, 8.449, 12.97], [9.304, 4.631, 8.195], [4.519, 5.859, 5.368], [5.155, 7.275, 5.891], [0.322, 10.137, 7.385], [10.54, 4.279, 13.347], [3.929, 1.521, 12.85], [6.736, 7.377, 5.507], [2.97, 4.965, 13.908], [4.384, 8.617, 5.47], [4.37, 9.854, 8.016], [1.849, 3.489, 11.66], [9.856, 3.727, 10.651], [0.277, 3.451, 11.982], [8.979, 3.137, 6.044], [5.734, 9.137, 13.672], [10.008, 3.449, 9.08], [1.609, 0.428, 11.938], [10.192, 1.994, 12.437], [4.164, 3.46, 21.942], [2.39, 7.151, 19.293], [9.407, 2.05, 21.457], [4.166, 2.088, 23.417], [2.417, 4.578, 21.64], [1.927, 0.77, 17.474], [0.665, 3.464, 21.938], [7.6, 3.214, 19.774], [5.977, 1.898, 19.233], [0.65, 5.964, 19.592], [5.913, 2.05, 21.456], [4.162, 7.348, 23.388], [3.776, 1.15, 15.414], [0.678, 8.447, 19.771], [6.65, 1.186, 17.313], [2.419, 9.835, 21.628], [5.994, 7.334, 19.264], [5.855, 3.515, 17.813], [7.665, 4.909, 23.461], [0.804, 4.415, 16.042], [4.161, 4.906, 23.462], [0.668, 8.718, 21.908], [5.913, 6.056, 23.026], [9.413, 4.575, 21.646], [7.612, 0.652, 19.498], [4.17, 10.144, 23.446], [9.417, 0.794, 23.034], [0.655, 9.802, 18.218], [5.912, 4.576, 21.65], [0.667, 4.908, 23.455], [7.667, 8.715, 21.913], [4.045, 4.482, 18.126], [0.664, 7.348, 23.38], [5.91, 7.303, 21.434], [4.184, 3.167, 19.78], [9.398, 7.16, 19.295], [5.922, 9.833, 21.631], [2.417, 7.308, 21.43], [1.558, 9.685, 15.136], [3.842, 4.934, 16.111], [7.662, 2.09, 23.418], [0.669, 10.146, 23.446], [0.666, 2.089, 23.408], [9.383, 1.821, 19.363], [4.169, 8.716, 21.91], [7.662, 7.348, 23.389], [7.697, 4.624, 18.19], [4.17, 8.449, 19.863], [9.307, 3.268, 17.906], [2.38, 3.367, 17.981], [9.409, 7.305, 21.431], [7.671, 10.145, 23.452], [6.344, 6.281, 17.467], [4.239, 6.043, 19.311], [0.721, 0.643, 19.716], [2.416, 6.056, 23.019], [7.71, 8.508, 19.638], [7.662, 3.462, 21.943], [0.614, 3.181, 19.768], [7.779, 9.857, 17.774], [9.414, 6.056, 23.021], [0.808, 1.748, 15.073], [7.611, 5.996, 19.655], [5.92, 0.794, 23.035], [2.42, 2.052, 21.455], [0.532, 4.527, 18.148], [9.417, 9.833, 21.629], [2.42, 0.794, 23.032], [4.187, 0.72, 19.047], [2.38, 1.85, 19.286], [7.538, 9.43, 14.301], [5.758, 9.051, 18.028], [8.341, 10.72, 15.676], [10.554, 3.424, 14.84], [8.026, 7.468, 13.753], [7.548, 4.479, 15.999], [2.127, 0.743, 15.728], [4.134, 9.56, 18.483], [7.139, 2.38, 15.78], [7.085, 6.406, 15.567], [9.555, 0.552, 17.809], [8.978, 2.561, 14.962], [9.734, 0.941, 14.872], [9.352, 5.801, 17.764], [5.137, 3.258, 14.547], [3.396, 7.995, 14.098], [2.573, 8.783, 18.008], [1.35, 7.04, 15.261], [2.109, 5.597, 15.791], [2.774, 4.901, 12.078], [2.211, 5.89, 17.652], [5.57, 5.88, 14.439], [7.322, 8.446, 15.993]]}, "run_times": ["melt and quench of 2 cells with the learned potential PET-MAD, 64 runs (165 atoms): 2,112 to 6,407 s each on 4 vCPUs (AMD EPYC, Intel Xeon).", "r²SCAN relaxation, 128 runs (165 atoms): 99 to 1,020 s each on 16 vCPUs (AMD EPYC, Intel Xeon).", "HSE06 single point, 3 runs (165 atoms): 383 to 416 s each on 16 vCPUs (AMD EPYC)."]}